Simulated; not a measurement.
{"formula": "Ba2Pd4AlSn", "space_group": "P-3m1", "property": "electric field gradients and quadrupole couplings", "method": {"name": "r²SCAN", "program": "our DFT code", "known_error": "In our tests on 74 crystals, 83 quadrupole couplings of various elements lay typically 10% from the measured ones, and within 25% four times in five, though small ones can be far off."}, "notes": ["The gradients are for atoms at rest. Vzz is the tensor's principal value of largest size. A coupling is the size of eQVzz/h, for the isotope's tabulated quadrupole moment Q (Stone, IAEA, INDC(NDS)-0833, 2021). A site's number counts its element's sites in the structure's order.", "Spin–orbit coupling is left out, which can move the gradients at and beside Sn. In our tests it moved some heavy elements' by next to nothing, and Bi's in Bi₂Se₃ by over half."], "caution": "Some of these results are doubtful; see the notes after them.", "structure": {"cell": {"a": 4.531, "c": 11.275}, "sites": [["Ba", "2d", "1/3", "2/3", 0.2471], ["Pd", "2d", "1/3", "2/3", 0.5466], ["Pd", "2d", "1/3", "2/3", 0.9603], ["Al", "1a", 0, 0, 0], ["Sn", "1b", 0, 0, 0.5]], "relaxed_in": "r²SCAN", "starting_structure": "a calculated one from the Open Quantum Materials Database"}, "values": {"sites": {"Ba": {"Vzz_1e21_V_per_m2": -15.4, "asymmetry": 0.0, "isotope": "137Ba", "quadrupole_coupling_size_MHz": 87.7, "highest_NQR_line_MHz": 43.8}, "Pd1": {"Vzz_1e21_V_per_m2": 8.94, "asymmetry": 0.0, "isotope": "105Pd", "quadrupole_coupling_size_MHz": 143, "highest_NQR_line_MHz": 42.8}, "Pd2": {"Vzz_1e21_V_per_m2": 9.18, "asymmetry": 0.0, "isotope": "105Pd", "quadrupole_coupling_size_MHz": 147, "highest_NQR_line_MHz": 44.0}, "Al": {"Vzz_1e21_V_per_m2": 3.46, "asymmetry": 0.0, "Vzz_axis": "along c", "isotope": "27Al", "quadrupole_coupling_size_MHz": 12.3, "highest_NQR_line_MHz": 3.68}, "Sn": {"Vzz_1e21_V_per_m2": 15.5, "asymmetry": 0.0}}}, "ground_state": {"method": "r²SCAN", "program": "our DFT code", "energy_above_hull_meV_per_atom": 68, "magnetic_order": "none"}, "notes_on_the_results": {"notes": ["By Löwdin's projections, Al's p orbital along the axis of Vzz holds 0.64 electrons, and the two across it 0.77 each on average. These counts move charge from anions to cations, so they compare only between sites with like neighbours, and to about 0.03 electron. In our tests an imbalance of under 0.2 electron followed the gradient poorly.", "The gradient at Pd1 and Pd2 is what is left of large parts that cancel. In our repeats of gradients over 0.3 × 10²¹ V/m² that passed our other checks, our DFT code's and VASP's sizes differed by over a quarter at 3 of 36 sites of Pd and 12 of 55 of Pt.", "At Ba, Pd1, Pd2 and Sn, a coarser mesh of k-points may change the gradient by up to a quarter, or by 0.04 × 10²¹ V/m² where it is small."]}, "run_times": {"this_property": ["Our DFT code, r²SCAN single point with electric field gradients, 2 runs (8 atoms): 10 s (1,125 k-points) and 18 s (1,944 k-points) on 16 vCPUs (AMD EPYC).", "Our DFT code, r²SCAN single point (8 atoms, 605 k-points): 27 s on 4 vCPUs (AMD EPYC).", "Together these used 9.3 vCPU-minutes."]}}